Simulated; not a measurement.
{"material": "amorphous Si₀.₆Zr₀.₄O₁.₂₂N₀.₅₂ on 4H-SiC", "family": "amorphous insulators on GaN and silicon carbide", "design": {"channel": "4H-SiC", "host": "Si", "guest": "Zr", "share": 0.4, "nitrogen": 0.3}, "what": "one periodic stack of amorphous Si₀.₆Zr₀.₄O₁.₂₂N₀.₅₂ and 4H-SiC(0001), with two interfaces", "formula": "Zr16C120H24N24O56Si144", "method": "Quenched from the melt with the learned potential PET-MAD, and partly relaxed in r²SCAN with the channel's inner planes held. The barriers use this stack's line-up, HSE06 edges for the channel, and dielectric-dependent PBE0 edges for the vibrating glass. The channel is two mirrored halves, whose backs are capped with hydrogen and face each other across a gap.", "check_against_measurements": {"summary": "Barriers for holes were compared with 18 photoemission values from three groups, mostly of simple oxides on GaN. A change of insulator within one group's values was 0.63 eV off, against 1.03 eV for predicting no change, but among the metal oxides alone it was hardly better than predicting no change. Barriers for electrons failed the same check (1.6 eV off, no better than no change), and oxynitrides, the interface's own dipole and the other properties are unchecked.", "properties": {"barrier for holes": {"bar": "missed, with an error in a change of 0.63 eV, where 0.5 was allowed and predicting no change gives 1.03", "least_change_taken_as_resolved": "0.65 eV"}}, "failed": {"barrier for electrons": "an error in a change of 1.63 eV, against a bar of 0.50 and 1.60 for predicting no change"}}, "caveats": ["The hybrid's gaps of these glasses can miss those of real films by about 2 eV either way. Silica's is 9.9 eV against a measured 8.9 (Afanas'ev and Stesmans, 2000), and MgO's barriers on GaN are 2.3 eV for holes and 0.1 for electrons, against a measured 1.2 and 2.8 (Supardan and colleagues, 2019)."], "caution": "Some of these results are doubtful; see the notes after them.", "against_photoemission": "This very pair wasn't compared. In the check's SiO₂ on 4H-SiC, the insulator's conduction edge over the channel's valence edge is 0.13 eV above one group's measured value, and the barrier for holes is 0.88 eV above one group's measured value. Nitrogen moves the valence edge, and this design may miss by another amount.", "quench_ps": 13.8, "barriers_ev": {"electrons": 0.728, "holes": 1.442}, "r2scan_gap_at_one_k_point_ev": 2.372, "largest_force_left_ev_angstrom": 0.123, "structure_from_learned_potential": {"lattice_angstrom": [[9.228, 5.328, 0.0], [-9.228, 5.328, 0.0], [0.0, 0.0, 45.241]], "sites_fractional": [["Si", 0.994, 0.5066, 0.6073], ["Si", 0.1682, 0.8351, 0.6044], ["Si", 0.0034, 0.0023, 0.6062], ["Si", 0.1621, 0.3409, 0.607], ["Si", 0.3375, 0.6696, 0.6037], ["Si", 0.33, 0.1675, 0.6055], ["Si", 0.4916, 0.4958, 0.6077], ["Si", 0.6688, 0.834, 0.6046], ["Si", 0.4973, 0.995, 0.6047], ["Si", 0.6636, 0.3252, 0.6084], ["Si", 0.8354, 0.6709, 0.6046], ["Si", 0.8277, 0.1624, 0.6041], ["C", 0.1663, 0.6664, 0.5923], ["C", 0.3337, 0.0026, 0.5915], ["C", 0.1658, 0.1726, 0.5926], ["C", 0.332, 0.4998, 0.5915], ["C", 0.5021, 0.8336, 0.5901], ["C", 0.5005, 0.3337, 0.594], ["C", 0.6626, 0.6629, 0.5931], ["C", 0.836, 0.9999, 0.5917], ["C", 0.6626, 0.1642, 0.5914], ["C", 0.8271, 0.498, 0.5928], ["C", 0.0016, 0.8361, 0.5908], ["C", 0.9943, 0.3363, 0.593], ["Si", 0.1661, 0.666, 0.5501], ["Si", 0.3334, 0.0007, 0.5499], ["Si", 0.1663, 0.1679, 0.5505], ["Si", 0.3333, 0.4995, 0.55], ["Si", 0.5005, 0.8335, 0.5493], ["Si", 0.5007, 0.3339, 0.5509], ["Si", 0.6652, 0.6652, 0.5505], ["Si", 0.8341, 0.0, 0.5499], ["Si", 0.6658, 0.1667, 0.5499], ["Si", 0.8319, 0.4988, 0.5505], ["Si", 0.0004, 0.8341, 0.5497], ["Si", 0.9992, 0.3343, 0.5506], ["C", 0.1667, 0.5, 0.5363], ["C", 0.3333, 0.8333, 0.5363], ["C", 0.1667, 1.0, 0.5363], ["C", 0.3333, 0.3333, 0.5363], ["C", 0.5, 0.6667, 0.5363], ["C", 0.5, 0.1667, 0.5363], ["C", 0.6667, 0.5, 0.5363], ["C", 0.8333, 0.8333, 0.5363], ["C", 0.6667, 1.0, 0.5363], ["C", 0.8333, 0.3333, 0.5363], ["C", 0.0, 0.6667, 0.5363], ["C", 0.0, 0.1667, 0.5363], ["Si", 0.1667, 0.5, 0.4944], ["Si", 0.3333, 0.8333, 0.4944], ["Si", 0.1667, 1.0, 0.4944], ["Si", 0.3333, 0.3333, 0.4944], ["Si", 0.5, 0.6667, 0.4944], ["Si", 0.5, 0.1667, 0.4944], ["Si", 0.6667, 0.5, 0.4944], ["Si", 0.8333, 0.8333, 0.4944], ["Si", 0.6667, 1.0, 0.4944], ["Si", 0.8333, 0.3333, 0.4944], ["Si", 0.0, 0.6667, 0.4944], ["Si", 0.0, 0.1667, 0.4944], ["C", 0.1667, 0.6667, 0.4805], ["C", 0.3333, 0.0, 0.4805], ["C", 0.1667, 0.1667, 0.4805], ["C", 0.3333, 0.5, 0.4805], ["C", 0.5, 0.8333, 0.4805], ["C", 0.5, 0.3333, 0.4805], ["C", 0.6667, 0.6667, 0.4805], ["C", 0.8333, 0.0, 0.4805], ["C", 0.6667, 0.1667, 0.4805], ["C", 0.8333, 0.5, 0.4805], ["C", 0.0, 0.8333, 0.4805], ["C", 0.0, 0.3333, 0.4805], ["Si", 0.1667, 0.6667, 0.4388], ["Si", 0.3333, 0.0, 0.4388], ["Si", 0.1667, 0.1667, 0.4388], ["Si", 0.3333, 0.5, 0.4388], ["Si", 0.5, 0.8333, 0.4388], ["Si", 0.5, 0.3333, 0.4388], ["Si", 0.6667, 0.6667, 0.4388], ["Si", 0.8333, 0.0, 0.4388], ["Si", 0.6667, 0.1667, 0.4388], ["Si", 0.8333, 0.5, 0.4388], ["Si", 0.0, 0.8333, 0.4388], ["Si", 0.0, 0.3333, 0.4388], ["C", 1.0, 0.5, 0.425], ["C", 0.1667, 0.8333, 0.425], ["C", 0.0, 0.0, 0.425], ["C", 0.1667, 0.3333, 0.425], ["C", 0.3333, 0.6667, 0.425], ["C", 0.3333, 0.1667, 0.425], ["C", 0.5, 0.5, 0.425], ["C", 0.6667, 0.8333, 0.425], ["C", 0.5, 1.0, 0.425], ["C", 0.6667, 0.3333, 0.425], ["C", 0.8333, 0.6667, 0.425], ["C", 0.8333, 0.1667, 0.425], ["Si", 1.0, 0.5, 0.3831], ["Si", 0.1667, 0.8333, 0.3831], ["Si", 0.0, 0.0, 0.3831], ["Si", 0.1667, 0.3333, 0.3831], ["Si", 0.3333, 0.6667, 0.3831], ["Si", 0.3333, 0.1667, 0.3831], ["Si", 0.5, 0.5, 0.3831], ["Si", 0.6667, 0.8333, 0.3831], ["Si", 0.5, 1.0, 0.3831], ["Si", 0.6667, 0.3333, 0.3831], ["Si", 0.8333, 0.6667, 0.3831], ["Si", 0.8333, 0.1667, 0.3831], ["C", 0.1667, 0.6667, 0.3692], ["C", 0.3333, 0.0, 0.3692], ["C", 0.1667, 0.1667, 0.3692], ["C", 0.3333, 0.5, 0.3692], ["C", 0.5, 0.8333, 0.3692], ["C", 0.5, 0.3333, 0.3692], ["C", 0.6667, 0.6667, 0.3692], ["C", 0.8333, 0.0, 0.3692], ["C", 0.6667, 0.1667, 0.3692], ["C", 0.8333, 0.5, 0.3692], ["C", 0.0, 0.8333, 0.3692], ["C", 0.0, 0.3333, 0.3692], ["H", 0.1667, 0.6667, 0.3455], ["H", 0.3333, 0.0, 0.3455], ["H", 0.1667, 0.1667, 0.3455], ["H", 0.3333, 0.5, 0.3455], ["H", 0.5, 0.8333, 0.3455], ["H", 0.5, 0.3333, 0.3455], ["H", 0.6667, 0.6667, 0.3455], ["H", 0.8333, 0.0, 0.3455], ["H", 0.6667, 0.1667, 0.3455], ["H", 0.8333, 0.5, 0.3455], ["H", 0.0, 0.8333, 0.3455], ["H", 0.0, 0.3333, 0.3455], ["Si", 0.0022, 0.505, 0.9986], ["Si", 0.1725, 0.8396, 0.9989], ["Si", 0.9934, 0.9983, 0.998], ["Si", 0.1655, 0.3369, 0.0007], ["Si", 0.3344, 0.668, 0.0017], ["Si", 0.3322, 0.1744, 0.0007], ["Si", 0.4998, 0.5019, 0.0014], ["Si", 0.6618, 0.8384, 0.0009], ["Si", 0.4999, 0.0135, 0.0003], ["Si", 0.6754, 0.3411, 0.9986], ["Si", 0.8343, 0.673, 0.9981], ["Si", 0.8335, 0.169, 0.9999], ["C", 0.1683, 0.6713, 0.0137], ["C", 0.3327, 0.0069, 0.014], ["C", 0.1617, 0.1672, 0.0133], ["C", 0.3338, 0.5017, 0.0157], ["C", 0.4978, 0.8412, 0.0136], ["C", 0.5045, 0.3365, 0.0138], ["C", 0.6665, 0.6719, 0.0132], ["C", 0.8308, 0.0013, 0.0139], ["C", 0.6686, 0.1722, 0.0138], ["C", 0.8369, 0.5074, 0.0131], ["C", 0.0031, 0.8368, 0.0124], ["C", 0.9992, 0.3367, 0.0137], ["Si", 0.1662, 0.6672, 0.0555], ["Si", 0.333, 0.0011, 0.0558], ["Si", 0.1652, 0.1663, 0.0553], ["Si", 0.3332, 0.4999, 0.0564], ["Si", 0.4997, 0.835, 0.0558], ["Si", 0.5012, 0.3337, 0.0556], ["Si", 0.6669, 0.6676, 0.0554], ["Si", 0.8332, 0.0002, 0.0555], ["Si", 0.667, 0.1678, 0.0555], ["Si", 0.8342, 0.5014, 0.055], ["Si", 0.0008, 0.8338, 0.0548], ["Si", 0.9999, 0.334, 0.0554], ["C", 0.1667, 0.5, 0.0694], ["C", 0.3333, 0.8333, 0.0694], ["C", 0.1667, 1.0, 0.0694], ["C", 0.3333, 0.3333, 0.0694], ["C", 0.5, 0.6667, 0.0694], ["C", 0.5, 0.1667, 0.0694], ["C", 0.6667, 0.5, 0.0694], ["C", 0.8333, 0.8333, 0.0694], ["C", 0.6667, 1.0, 0.0694], ["C", 0.8333, 0.3333, 0.0694], ["C", 0.0, 0.6667, 0.0694], ["C", 0.0, 0.1667, 0.0694], ["Si", 0.1667, 0.5, 0.1113], ["Si", 0.3333, 0.8333, 0.1113], ["Si", 0.1667, 1.0, 0.1113], ["Si", 0.3333, 0.3333, 0.1113], ["Si", 0.5, 0.6667, 0.1113], ["Si", 0.5, 0.1667, 0.1113], ["Si", 0.6667, 0.5, 0.1113], ["Si", 0.8333, 0.8333, 0.1113], ["Si", 0.6667, 1.0, 0.1113], ["Si", 0.8333, 0.3333, 0.1113], ["Si", 0.0, 0.6667, 0.1113], ["Si", 0.0, 0.1667, 0.1113], ["C", 0.1667, 0.6667, 0.1252], ["C", 0.3333, 0.0, 0.1252], ["C", 0.1667, 0.1667, 0.1252], ["C", 0.3333, 0.5, 0.1252], ["C", 0.5, 0.8333, 0.1252], ["C", 0.5, 0.3333, 0.1252], ["C", 0.6667, 0.6667, 0.1252], ["C", 0.8333, 0.0, 0.1252], ["C", 0.6667, 0.1667, 0.1252], ["C", 0.8333, 0.5, 0.1252], ["C", 0.0, 0.8333, 0.1252], ["C", 0.0, 0.3333, 0.1252], ["Si", 0.1667, 0.6667, 0.167], ["Si", 0.3333, 0.0, 0.167], ["Si", 0.1667, 0.1667, 0.167], ["Si", 0.3333, 0.5, 0.167], ["Si", 0.5, 0.8333, 0.167], ["Si", 0.5, 0.3333, 0.167], ["Si", 0.6667, 0.6667, 0.167], ["Si", 0.8333, 0.0, 0.167], ["Si", 0.6667, 0.1667, 0.167], ["Si", 0.8333, 0.5, 0.167], ["Si", 0.0, 0.8333, 0.167], ["Si", 0.0, 0.3333, 0.167], ["C", 1.0, 0.5, 0.1808], ["C", 0.1667, 0.8333, 0.1808], ["C", 0.0, 0.0, 0.1808], ["C", 0.1667, 0.3333, 0.1808], ["C", 0.3333, 0.6667, 0.1808], ["C", 0.3333, 0.1667, 0.1808], ["C", 0.5, 0.5, 0.1808], ["C", 0.6667, 0.8333, 0.1808], ["C", 0.5, 1.0, 0.1808], ["C", 0.6667, 0.3333, 0.1808], ["C", 0.8333, 0.6667, 0.1808], ["C", 0.8333, 0.1667, 0.1808], ["Si", 1.0, 0.5, 0.2226], ["Si", 0.1667, 0.8333, 0.2226], ["Si", 0.0, 0.0, 0.2226], ["Si", 0.1667, 0.3333, 0.2226], ["Si", 0.3333, 0.6667, 0.2226], ["Si", 0.3333, 0.1667, 0.2226], ["Si", 0.5, 0.5, 0.2226], ["Si", 0.6667, 0.8333, 0.2226], ["Si", 0.5, 1.0, 0.2226], ["Si", 0.6667, 0.3333, 0.2226], ["Si", 0.8333, 0.6667, 0.2226], ["Si", 0.8333, 0.1667, 0.2226], ["C", 0.1667, 0.6667, 0.2366], ["C", 0.3333, 0.0, 0.2366], ["C", 0.1667, 0.1667, 0.2366], ["C", 0.3333, 0.5, 0.2366], ["C", 0.5, 0.8333, 0.2366], ["C", 0.5, 0.3333, 0.2366], ["C", 0.6667, 0.6667, 0.2366], ["C", 0.8333, 0.0, 0.2366], ["C", 0.6667, 0.1667, 0.2366], ["C", 0.8333, 0.5, 0.2366], ["C", 0.0, 0.8333, 0.2366], ["C", 0.0, 0.3333, 0.2366], ["H", 0.1667, 0.6667, 0.2602], ["H", 0.3333, 0.0, 0.2602], ["H", 0.1667, 0.1667, 0.2602], ["H", 0.3333, 0.5, 0.2602], ["H", 0.5, 0.8333, 0.2602], ["H", 0.5, 0.3333, 0.2602], ["H", 0.6667, 0.6667, 0.2602], ["H", 0.8333, 0.0, 0.2602], ["H", 0.6667, 0.1667, 0.2602], ["H", 0.8333, 0.5, 0.2602], ["H", 0.0, 0.8333, 0.2602], ["H", 0.0, 0.3333, 0.2602], ["O", 0.8069, 0.1471, 0.6399], ["O", 0.7226, 0.3521, 0.7961], ["O", 0.8354, 0.5975, 0.7372], ["Si", 0.9073, 0.6172, 0.6658], ["N", 0.7199, 0.889, 0.8603], ["N", 0.704, 0.0664, 0.9003], ["Zr", 0.4897, 0.3003, 0.673], ["Si", 0.3479, 0.947, 0.9412], ["N", 0.0824, 0.9899, 0.7115], ["Si", 0.748, 0.2136, 0.6652], ["Zr", 0.5526, 0.8641, 0.6685], ["N", 0.5516, 0.7209, 0.9125], ["Si", 0.6135, 0.3741, 0.8781], ["Si", 0.1894, 0.5276, 0.7706], ["N", 0.0221, 0.511, 0.9607], ["O", 0.197, 0.5395, 0.8063], ["O", 0.9265, 0.0019, 0.9032], ["Si", 0.0631, 0.5054, 0.8939], ["Zr", 0.7156, 0.3793, 0.7477], ["Zr", 0.4065, 0.5208, 0.8881], ["N", 0.2847, 0.3113, 0.7128], ["O", 0.6304, 0.066, 0.8238], ["O", 0.7362, 0.4277, 0.8514], ["Si", 0.3352, 0.3432, 0.951], ["O", 0.0918, 0.3593, 0.7627], ["Si", 0.6851, 0.1711, 0.7951], ["O", 0.3198, 0.0258, 0.9135], ["N", 0.1582, 0.6411, 0.7497], ["O", 0.6751, 0.8365, 0.6405], ["O", 0.2062, 0.8602, 0.9623], ["O", 0.403, 0.3268, 0.7664], ["Zr", 0.8129, 0.8348, 0.9325], ["O", 0.2908, 0.948, 0.7486], ["Si", 0.0491, 0.4277, 0.665], ["O", 0.5151, 0.3862, 0.8166], ["O", 0.0251, 0.0047, 0.6422], ["O", 0.2053, 0.5234, 0.9134], ["O", 0.3264, 0.8431, 0.8006], ["O", 0.5664, 0.4951, 0.8744], ["O", 0.7389, 0.8432, 0.7901], ["O", 0.2046, 0.0463, 0.8602], ["O", 0.4941, 0.9686, 0.6403], ["O", 0.5795, 0.2821, 0.7123], ["O", 0.7041, 0.3491, 0.9628], ["O", 0.0289, 0.7343, 0.6897], ["Zr", 0.2426, 0.7243, 0.8375], ["Zr", 0.3133, 0.6571, 0.718], ["Si", 0.9255, 0.23, 0.7566], ["N", 0.7668, 0.8062, 0.7142], ["O", 0.6363, 0.8341, 0.9635], ["N", 0.31, 0.085, 0.8035], ["Zr", 0.8996, 0.7515, 0.856], ["O", 0.417, 0.8545, 0.925], ["Si", 0.326, 0.5299, 0.6618], ["O", 0.3276, 0.196, 0.9645], ["N", 0.9769, 0.9303, 0.8226], ["O", 0.3691, 0.9208, 0.8651], ["O", 0.3487, 0.5432, 0.7531], ["O", 0.4821, 0.4825, 0.9655], ["O", 0.6496, 0.0804, 0.6884], ["N", 0.8259, 0.2934, 0.7404], ["Si", 0.692, 0.4604, 0.8189], ["Si", 0.1606, 0.0606, 0.8254], ["O", 0.3253, 0.1665, 0.6423], ["O", 0.5633, 0.5167, 0.7272], ["Zr", 0.8698, 0.5599, 0.9324], ["O", 0.3849, 0.6819, 0.8598], ["N", 0.1994, 0.2336, 0.8141], ["O", 0.4908, 0.0383, 0.9635], ["O", 0.4525, 0.471, 0.6452], ["Si", 0.3674, 0.9907, 0.7827], ["O", 0.9598, 0.9766, 0.9628], ["Zr", 0.7841, 0.9953, 0.8203], ["O", 0.177, 0.8423, 0.6402], ["Zr", 0.074, 0.776, 0.7366], ["N", 0.9802, 0.5225, 0.6461], ["N", 0.9656, 0.8532, 0.7621], ["O", 0.4849, 0.2088, 0.8727], ["Zr", 0.4883, 0.0642, 0.7213], ["N", 0.8291, 0.6809, 0.9604], ["O", 0.8441, 0.7109, 0.901], ["Si", 0.7291, 0.6353, 0.715], ["N", 0.8483, 0.176, 0.7905], ["O", 0.3548, 0.3583, 0.9165], ["O", 0.0739, 0.7503, 0.8467], ["O", 0.4598, 0.643, 0.6862], ["N", 0.7988, 0.6414, 0.8136], ["Zr", 0.1012, 0.3393, 0.835], ["N", 0.3357, 0.6546, 0.9638], ["Si", 0.3962, 0.423, 0.7395], ["Zr", 0.1595, 0.9745, 0.6679], ["O", 0.9305, 0.3563, 0.9066], ["O", 0.7482, 0.5492, 0.6851], ["O", 0.8242, 0.1615, 0.9641], ["O", 0.9015, 0.3137, 0.6825], ["O", 0.3657, 0.6754, 0.64], ["Si", 0.3633, 0.2679, 0.8004], ["N", 0.545, 0.1044, 0.7689], ["O", 0.3619, 0.0874, 0.6898], ["O", 0.8606, 0.691, 0.6402], ["O", 0.085, 0.5089, 0.8584], ["N", 0.1855, 0.3569, 0.9625], ["Si", 0.1751, 0.5068, 0.95], ["N", 0.9679, 0.1135, 0.7371], ["O", 0.0408, 0.6366, 0.9042], ["N", 0.6535, 0.2932, 0.648], ["O", 0.2387, 0.3789, 0.8642], ["N", 0.164, 0.3841, 0.6441], ["N", 0.1907, 0.5297, 0.6871], ["Si", 0.915, 0.9273, 0.7322], ["Zr", 0.536, 0.8714, 0.8813], ["Si", 0.1314, 0.1624, 0.721], ["O", 0.9275, 0.1607, 0.8546], ["Si", 0.8321, 0.043, 0.8817], ["O", 0.6959, 0.3835, 0.9087], ["Zr", 0.7555, 0.2272, 0.9302], ["Si", 0.4827, 0.7573, 0.9424], ["O", 0.4172, 0.8608, 0.7048], ["Si", 0.869, 0.8049, 0.7945], ["Si", 0.3423, 0.0511, 0.8774]]}, "structure_after_r2scan": {"lattice_angstrom": [[9.228, 5.328, 0.0], [-9.228, 5.328, 0.0], [0.0, 0.0, 45.241]], "sites_fractional": [["Si", 0.9947, 0.5017, 0.6071], ["Si", 0.1674, 0.831, 0.6043], ["Si", 0.0034, 0.9985, 0.6065], ["Si", 0.1616, 0.3363, 0.6065], ["Si", 0.3368, 0.6659, 0.6033], ["Si", 0.33, 0.164, 0.6061], ["Si", 0.491, 0.492, 0.6073], ["Si", 0.6696, 0.8314, 0.6047], ["Si", 0.4963, 0.9915, 0.6044], ["Si", 0.6639, 0.3211, 0.6085], ["Si", 0.8351, 0.6666, 0.605], ["Si", 0.8284, 0.1596, 0.6038], ["C", 0.1663, 0.6632, 0.592], ["C", 0.3327, 0.9994, 0.5915], ["C", 0.1661, 0.1689, 0.5928], ["C", 0.3316, 0.4967, 0.5911], ["C", 0.502, 0.8304, 0.5901], ["C", 0.5003, 0.3299, 0.5941], ["C", 0.663, 0.66, 0.5932], ["C", 0.8365, 0.9974, 0.5916], ["C", 0.6627, 0.1608, 0.5913], ["C", 0.8275, 0.4949, 0.5928], ["C", 0.0005, 0.8322, 0.591], ["C", 0.9942, 0.3325, 0.5925], ["Si", 0.1662, 0.6656, 0.5501], ["Si", 0.3332, 0.0003, 0.55], ["Si", 0.1665, 0.1672, 0.5506], ["Si", 0.3333, 0.4991, 0.5498], ["Si", 0.5006, 0.833, 0.5493], ["Si", 0.5007, 0.333, 0.551], ["Si", 0.6653, 0.6647, 0.5506], ["Si", 0.8344, 0.9994, 0.55], ["Si", 0.6657, 0.1661, 0.5499], ["Si", 0.8318, 0.4982, 0.5506], ["Si", 0.0002, 0.8336, 0.5499], ["Si", 0.9992, 0.3336, 0.5504], ["C", 0.1667, 0.5, 0.5363], ["C", 0.3333, 0.8333, 0.5363], ["C", 0.1667, 1.0, 0.5363], ["C", 0.3333, 0.3333, 0.5363], ["C", 0.5, 0.6667, 0.5363], ["C", 0.5, 0.1667, 0.5363], ["C", 0.6667, 0.5, 0.5363], ["C", 0.8333, 0.8333, 0.5363], ["C", 0.6667, 1.0, 0.5363], ["C", 0.8333, 0.3333, 0.5363], ["C", 0.0, 0.6667, 0.5363], ["C", 0.0, 0.1667, 0.5363], ["Si", 0.1667, 0.5, 0.4944], ["Si", 0.3333, 0.8333, 0.4944], ["Si", 0.1667, 1.0, 0.4944], ["Si", 0.3333, 0.3333, 0.4944], ["Si", 0.5, 0.6667, 0.4944], ["Si", 0.5, 0.1667, 0.4944], ["Si", 0.6667, 0.5, 0.4944], ["Si", 0.8333, 0.8333, 0.4944], ["Si", 0.6667, 1.0, 0.4944], ["Si", 0.8333, 0.3333, 0.4944], ["Si", 0.0, 0.6667, 0.4944], ["Si", 0.0, 0.1667, 0.4944], ["C", 0.1667, 0.6667, 0.4805], ["C", 0.3333, 0.0, 0.4805], ["C", 0.1667, 0.1667, 0.4805], ["C", 0.3333, 0.5, 0.4805], ["C", 0.5, 0.8333, 0.4805], ["C", 0.5, 0.3333, 0.4805], ["C", 0.6667, 0.6667, 0.4805], ["C", 0.8333, 0.0, 0.4805], ["C", 0.6667, 0.1667, 0.4805], ["C", 0.8333, 0.5, 0.4805], ["C", 0.0, 0.8333, 0.4805], ["C", 0.0, 0.3333, 0.4805], ["Si", 0.1667, 0.6667, 0.4388], ["Si", 0.3333, 0.0, 0.4388], ["Si", 0.1667, 0.1667, 0.4388], ["Si", 0.3333, 0.5, 0.4388], ["Si", 0.5, 0.8333, 0.4388], ["Si", 0.5, 0.3333, 0.4388], ["Si", 0.6667, 0.6667, 0.4388], ["Si", 0.8333, 0.0, 0.4388], ["Si", 0.6667, 0.1667, 0.4388], ["Si", 0.8333, 0.5, 0.4388], ["Si", 0.0, 0.8333, 0.4388], ["Si", 0.0, 0.3333, 0.4388], ["C", 1.0, 0.5, 0.425], ["C", 0.1667, 0.8333, 0.425], ["C", 0.0, 0.0, 0.425], ["C", 0.1667, 0.3333, 0.425], ["C", 0.3333, 0.6667, 0.425], ["C", 0.3333, 0.1667, 0.425], ["C", 0.5, 0.5, 0.425], ["C", 0.6667, 0.8333, 0.425], ["C", 0.5, 1.0, 0.425], ["C", 0.6667, 0.3333, 0.425], ["C", 0.8333, 0.6667, 0.425], ["C", 0.8333, 0.1667, 0.425], ["Si", 1.0, 0.5, 0.3831], ["Si", 0.1667, 0.8333, 0.3831], ["Si", 0.0, 0.0, 0.3831], ["Si", 0.1667, 0.3333, 0.3831], ["Si", 0.3333, 0.6667, 0.3831], ["Si", 0.3333, 0.1667, 0.3831], ["Si", 0.5, 0.5, 0.3831], ["Si", 0.6667, 0.8333, 0.3831], ["Si", 0.5, 1.0, 0.3831], ["Si", 0.6667, 0.3333, 0.3831], ["Si", 0.8333, 0.6667, 0.3831], ["Si", 0.8333, 0.1667, 0.3831], ["C", 0.1667, 0.6667, 0.3692], ["C", 0.3333, 0.0, 0.3692], ["C", 0.1667, 0.1667, 0.3692], ["C", 0.3333, 0.5, 0.3692], ["C", 0.5, 0.8333, 0.3692], ["C", 0.5, 0.3333, 0.3692], ["C", 0.6667, 0.6667, 0.3692], ["C", 0.8333, 0.0, 0.3692], ["C", 0.6667, 0.1667, 0.3692], ["C", 0.8333, 0.5, 0.3692], ["C", 0.0, 0.8333, 0.3692], ["C", 0.0, 0.3333, 0.3692], ["H", 0.1667, 0.6667, 0.3455], ["H", 0.3333, 0.0, 0.3455], ["H", 0.1667, 0.1667, 0.3455], ["H", 0.3333, 0.5, 0.3455], ["H", 0.5, 0.8333, 0.3455], ["H", 0.5, 0.3333, 0.3455], ["H", 0.6667, 0.6667, 0.3455], ["H", 0.8333, 0.0, 0.3455], ["H", 0.6667, 0.1667, 0.3455], ["H", 0.8333, 0.5, 0.3455], ["H", 0.0, 0.8333, 0.3455], ["H", 0.0, 0.3333, 0.3455], ["Si", 0.0027, 0.5035, 0.9985], ["Si", 0.1739, 0.8378, 0.999], ["Si", 0.9935, 0.9957, 0.9984], ["Si", 0.1654, 0.3349, 0.0006], ["Si", 0.3348, 0.6654, 0.0018], ["Si", 0.332, 0.1718, 0.0009], ["Si", 0.4992, 0.4989, 0.0015], ["Si", 0.6626, 0.836, 0.0012], ["Si", 0.5009, 0.0111, 0.0007], ["Si", 0.6758, 0.3389, 0.9987], ["Si", 0.8344, 0.6705, 0.9986], ["Si", 0.8337, 0.1664, 0.0005], ["C", 0.1687, 0.6693, 0.0136], ["C", 0.3334, 0.0053, 0.014], ["C", 0.1618, 0.1655, 0.0134], ["C", 0.3338, 0.4996, 0.0158], ["C", 0.4982, 0.8391, 0.0137], ["C", 0.5047, 0.3343, 0.0138], ["C", 0.666, 0.6694, 0.0133], ["C", 0.8311, 0.9993, 0.0142], ["C", 0.6691, 0.1705, 0.014], ["C", 0.8373, 0.5055, 0.0133], ["C", 0.0042, 0.8349, 0.0126], ["C", 0.9993, 0.3353, 0.0136], ["Si", 0.1662, 0.6668, 0.0554], ["Si", 0.3329, 0.0009, 0.0558], ["Si", 0.165, 0.166, 0.0553], ["Si", 0.3331, 0.4995, 0.0564], ["Si", 0.4996, 0.8346, 0.0558], ["Si", 0.5014, 0.3333, 0.0555], ["Si", 0.6667, 0.667, 0.0554], ["Si", 0.833, 0.9997, 0.0557], ["Si", 0.6669, 0.1675, 0.0556], ["Si", 0.8344, 0.5011, 0.0551], ["Si", 0.0011, 0.8334, 0.0548], ["Si", 0.9999, 0.3339, 0.0554], ["C", 0.1667, 0.5, 0.0694], ["C", 0.3333, 0.8333, 0.0694], ["C", 0.1667, 1.0, 0.0694], ["C", 0.3333, 0.3333, 0.0694], ["C", 0.5, 0.6667, 0.0694], ["C", 0.5, 0.1667, 0.0694], ["C", 0.6667, 0.5, 0.0694], ["C", 0.8333, 0.8333, 0.0694], ["C", 0.6667, 1.0, 0.0694], ["C", 0.8333, 0.3333, 0.0694], ["C", 0.0, 0.6667, 0.0694], ["C", 0.0, 0.1667, 0.0694], ["Si", 0.1667, 0.5, 0.1113], ["Si", 0.3333, 0.8333, 0.1113], ["Si", 0.1667, 1.0, 0.1113], ["Si", 0.3333, 0.3333, 0.1113], ["Si", 0.5, 0.6667, 0.1113], ["Si", 0.5, 0.1667, 0.1113], ["Si", 0.6667, 0.5, 0.1113], ["Si", 0.8333, 0.8333, 0.1113], ["Si", 0.6667, 1.0, 0.1113], ["Si", 0.8333, 0.3333, 0.1113], ["Si", 0.0, 0.6667, 0.1113], ["Si", 0.0, 0.1667, 0.1113], ["C", 0.1667, 0.6667, 0.1252], ["C", 0.3333, 0.0, 0.1252], ["C", 0.1667, 0.1667, 0.1252], ["C", 0.3333, 0.5, 0.1252], ["C", 0.5, 0.8333, 0.1252], ["C", 0.5, 0.3333, 0.1252], ["C", 0.6667, 0.6667, 0.1252], ["C", 0.8333, 0.0, 0.1252], ["C", 0.6667, 0.1667, 0.1252], ["C", 0.8333, 0.5, 0.1252], ["C", 0.0, 0.8333, 0.1252], ["C", 0.0, 0.3333, 0.1252], ["Si", 0.1667, 0.6667, 0.167], ["Si", 0.3333, 0.0, 0.167], ["Si", 0.1667, 0.1667, 0.167], ["Si", 0.3333, 0.5, 0.167], ["Si", 0.5, 0.8333, 0.167], ["Si", 0.5, 0.3333, 0.167], ["Si", 0.6667, 0.6667, 0.167], ["Si", 0.8333, 0.0, 0.167], ["Si", 0.6667, 0.1667, 0.167], ["Si", 0.8333, 0.5, 0.167], ["Si", 0.0, 0.8333, 0.167], ["Si", 0.0, 0.3333, 0.167], ["C", 1.0, 0.5, 0.1808], ["C", 0.1667, 0.8333, 0.1808], ["C", 0.0, 0.0, 0.1808], ["C", 0.1667, 0.3333, 0.1808], ["C", 0.3333, 0.6667, 0.1808], ["C", 0.3333, 0.1667, 0.1808], ["C", 0.5, 0.5, 0.1808], ["C", 0.6667, 0.8333, 0.1808], ["C", 0.5, 1.0, 0.1808], ["C", 0.6667, 0.3333, 0.1808], ["C", 0.8333, 0.6667, 0.1808], ["C", 0.8333, 0.1667, 0.1808], ["Si", 1.0, 0.5, 0.2226], ["Si", 0.1667, 0.8333, 0.2226], ["Si", 0.0, 0.0, 0.2226], ["Si", 0.1667, 0.3333, 0.2226], ["Si", 0.3333, 0.6667, 0.2226], ["Si", 0.3333, 0.1667, 0.2226], ["Si", 0.5, 0.5, 0.2226], ["Si", 0.6667, 0.8333, 0.2226], ["Si", 0.5, 1.0, 0.2226], ["Si", 0.6667, 0.3333, 0.2226], ["Si", 0.8333, 0.6667, 0.2226], ["Si", 0.8333, 0.1667, 0.2226], ["C", 0.1667, 0.6667, 0.2366], ["C", 0.3333, 0.0, 0.2366], ["C", 0.1667, 0.1667, 0.2366], ["C", 0.3333, 0.5, 0.2366], ["C", 0.5, 0.8333, 0.2366], ["C", 0.5, 0.3333, 0.2366], ["C", 0.6667, 0.6667, 0.2366], ["C", 0.8333, 0.0, 0.2366], ["C", 0.6667, 0.1667, 0.2366], ["C", 0.8333, 0.5, 0.2366], ["C", 0.0, 0.8333, 0.2366], ["C", 0.0, 0.3333, 0.2366], ["H", 0.1667, 0.6667, 0.2602], ["H", 0.3333, 0.0, 0.2602], ["H", 0.1667, 0.1667, 0.2602], ["H", 0.3333, 0.5, 0.2602], ["H", 0.5, 0.8333, 0.2602], ["H", 0.5, 0.3333, 0.2602], ["H", 0.6667, 0.6667, 0.2602], ["H", 0.8333, 0.0, 0.2602], ["H", 0.6667, 0.1667, 0.2602], ["H", 0.8333, 0.5, 0.2602], ["H", 0.0, 0.8333, 0.2602], ["H", 0.0, 0.3333, 0.2602], ["O", 0.8109, 0.1446, 0.6396], ["O", 0.7312, 0.3212, 0.7976], ["O", 0.8362, 0.5665, 0.7375], ["Si", 0.9069, 0.6037, 0.6656], ["N", 0.7247, 0.8751, 0.8623], ["N", 0.7093, 0.0538, 0.9006], ["Zr", 0.4919, 0.2856, 0.6745], ["Si", 0.3544, 0.9407, 0.9417], ["N", 0.0873, 0.9667, 0.7125], ["Si", 0.7489, 0.2062, 0.6651], ["Zr", 0.5442, 0.8534, 0.6669], ["N", 0.5524, 0.7066, 0.9135], ["Si", 0.6177, 0.3528, 0.8783], ["Si", 0.1948, 0.5017, 0.7707], ["N", 0.0226, 0.5097, 0.9599], ["O", 0.2092, 0.5168, 0.8062], ["O", 0.9341, 0.9962, 0.9048], ["Si", 0.0573, 0.4829, 0.892], ["Zr", 0.7224, 0.3508, 0.749], ["Zr", 0.4177, 0.5091, 0.8874], ["N", 0.2871, 0.2857, 0.7142], ["O", 0.6312, 0.0337, 0.8242], ["O", 0.7476, 0.41, 0.8527], ["Si", 0.3326, 0.3378, 0.9511], ["O", 0.0974, 0.3317, 0.7645], ["Si", 0.688, 0.1386, 0.7957], ["O", 0.3266, 0.0156, 0.9135], ["N", 0.1653, 0.6152, 0.7495], ["O", 0.6767, 0.8344, 0.6406], ["O", 0.2108, 0.855, 0.9623], ["O", 0.4103, 0.3026, 0.7674], ["Zr", 0.8153, 0.829, 0.9329], ["O", 0.2955, 0.9257, 0.7486], ["Si", 0.0506, 0.4191, 0.6653], ["O", 0.5234, 0.3552, 0.8171], ["O", 0.0258, 0.9982, 0.6424], ["O", 0.2034, 0.5254, 0.9128], ["O", 0.3433, 0.8183, 0.7987], ["O", 0.5738, 0.4754, 0.8743], ["O", 0.7452, 0.8081, 0.7921], ["O", 0.2105, 0.0229, 0.861], ["O", 0.4889, 0.9636, 0.6399], ["O", 0.5859, 0.264, 0.713], ["O", 0.7097, 0.3486, 0.963], ["O", 0.0281, 0.7155, 0.6899], ["Zr", 0.261, 0.7011, 0.8357], ["Zr", 0.3259, 0.6364, 0.7185], ["Si", 0.9308, 0.2025, 0.7583], ["N", 0.7722, 0.7803, 0.717], ["O", 0.6377, 0.8296, 0.9638], ["N", 0.3144, 0.0551, 0.8038], ["Zr", 0.9168, 0.6999, 0.8587], ["O", 0.4264, 0.8507, 0.9257], ["Si", 0.3269, 0.5211, 0.6606], ["O", 0.3256, 0.1914, 0.9647], ["N", 0.9819, 0.8951, 0.8247], ["O", 0.3765, 0.9015, 0.8655], ["O", 0.3541, 0.5173, 0.7541], ["O", 0.4795, 0.4772, 0.9656], ["O", 0.649, 0.0685, 0.6873], ["N", 0.8356, 0.2692, 0.7417], ["Si", 0.7005, 0.4317, 0.8192], ["Si", 0.1634, 0.0286, 0.8261], ["O", 0.3259, 0.1602, 0.643], ["O", 0.5622, 0.4929, 0.7264], ["Zr", 0.8617, 0.546, 0.9341], ["O", 0.4025, 0.6673, 0.8593], ["N", 0.2046, 0.2032, 0.8148], ["O", 0.4943, 0.0366, 0.9639], ["O", 0.4491, 0.4642, 0.6443], ["Si", 0.3752, 0.966, 0.7822], ["O", 0.9591, 0.9703, 0.9634], ["Zr", 0.789, 0.9629, 0.8216], ["O", 0.1739, 0.8322, 0.6402], ["Zr", 0.0778, 0.7479, 0.7364], ["N", 0.9807, 0.5119, 0.6459], ["N", 0.9745, 0.8237, 0.7634], ["O", 0.4934, 0.1882, 0.8717], ["Zr", 0.4882, 0.0444, 0.7212], ["N", 0.8292, 0.6743, 0.9609], ["O", 0.844, 0.6993, 0.9023], ["Si", 0.7323, 0.6102, 0.7162], ["N", 0.8502, 0.1428, 0.7914], ["O", 0.3546, 0.3507, 0.9167], ["O", 0.0985, 0.7319, 0.8442], ["O", 0.4632, 0.6316, 0.6848], ["N", 0.8126, 0.6097, 0.8141], ["Zr", 0.1104, 0.3142, 0.8351], ["N", 0.3353, 0.6502, 0.9638], ["Si", 0.4002, 0.3969, 0.7406], ["Zr", 0.1591, 0.9642, 0.6678], ["O", 0.9374, 0.3319, 0.9063], ["O", 0.7489, 0.531, 0.6851], ["O", 0.8261, 0.1561, 0.9647], ["O", 0.9013, 0.3068, 0.6829], ["O", 0.3641, 0.6695, 0.6397], ["Si", 0.3684, 0.2379, 0.8013], ["N", 0.5515, 0.082, 0.7688], ["O", 0.3655, 0.0719, 0.6895], ["O", 0.8593, 0.6801, 0.6407], ["O", 0.0934, 0.4853, 0.8573], ["N", 0.1843, 0.3543, 0.9622], ["Si", 0.176, 0.5049, 0.9493], ["N", 0.9732, 0.0855, 0.7396], ["O", 0.0047, 0.6002, 0.8969], ["N", 0.6528, 0.2841, 0.648], ["O", 0.2534, 0.3633, 0.8635], ["N", 0.1634, 0.3777, 0.6436], ["N", 0.195, 0.5187, 0.687], ["Si", 0.9209, 0.8998, 0.7343], ["Zr", 0.5426, 0.8591, 0.8822], ["Si", 0.1347, 0.1369, 0.7228], ["O", 0.9347, 0.1411, 0.8546], ["Si", 0.8393, 0.0306, 0.8824], ["O", 0.6967, 0.3627, 0.9092], ["Zr", 0.7594, 0.2137, 0.93], ["Si", 0.4848, 0.7476, 0.9429], ["O", 0.4248, 0.842, 0.7062], ["Si", 0.8786, 0.7744, 0.7963], ["Si", 0.3496, 0.0314, 0.8774]]}, "definitions": "The barrier for holes is the channel's valence edge less the insulator's, and that for electrons is the insulator's conduction edge less the channel's. By our own rule, the glass's valence edge passes over one filled level for every 20 anions, which in oxides usually puts it 0.2 to 0.7 eV under the highest, and with nitrogen can put it further. Its conduction edge passes over up to as many empty levels that are spread over fewer than ten atoms.", "notes_on_the_results": {"known_limit": "Against 12 measured cases on GaN and SiC, ten of this method's conduction edges were within about 0.8 eV, as often high as low. MgO's was about 3 eV too low, and that of an oxide of Al and Ti 1.5 eV too high. So a change in the barrier for electrons between insulators was no better than predicting none. "}, "run_times": ["r²SCAN and HSE06 on the channel's crystal (8 atoms): 8 s on 16 vCPUs (Intel Xeon).", "melt, quench and vibrations of the glass with PET-MAD, 6 runs (115 atoms): 2,678 to 3,221 s each on 4 vCPUs (AMD EPYC).", "r²SCAN relaxation of the glass in the DFT code, 6 runs (115 atoms): 115 to 345 s each on 16 vCPUs (AMD EPYC).", "levels of the glass in the DFT code, once with HSE06 and twice with dielectric-dependent PBE0, 6 runs (115 atoms): 220 to 554 s each on 16 vCPUs (AMD EPYC, Intel Xeon).", "melt and quench of the insulator on the channel with PET-MAD, 10 runs (288 atoms): 676 to 1,697 s each on 16 vCPUs (AMD EPYC, Intel Xeon).", "r²SCAN relaxation of the stack in the DFT code, 10 runs (384 atoms): 185 to 578 s each on 16 vCPUs (AMD EPYC, Intel Xeon)."]}